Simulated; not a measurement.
{"material": "amorphous SiO₂/largely crystalline HfO₂ with an oxide layer of 50% Al and 50% Ge", "family": "dipole layers between amorphous silica and largely crystalline hafnia", "design": {"dopant": "Ge", "codopant": "Al", "share": 50}, "added_cations_1e14_per_cm2": {"Al": 3.63, "Ge": 3.63}, "method": "Learned potentials made this structure. NEP89 quenched the two films, and PET-MAD relaxed them, and then, with every mass set to 25 u, melted the middle of the stack at 5000 K, held it at 3200 K for 4.5 ps, cooled it to 1400 K in 9 ps and then to 100 K, and relaxed it. r²SCAN at 500 eV (PAW, Γ point, dipole correction) then relaxed it for up to 12 steps, towards 0.12 eV/Å. Atoms tagged 0 stayed where the potentials put them, and those tagged 2 moved as one body. The undoped stacks' and crystalline oxides' values were calculated beforehand in the DFT code, with the same PAW files. A threshold shift is the vacuum step of a blank, which is the same stack with a layer of HfO₂, less this stack's.", "check_against_measurements": "This method missed its check: for six elements, differences between mean shifts were 0.32 V off, where 0.25 was allowed and predicting no change gives 0.44. That supports a large change's direction, and not its size. The other quantities are unchecked. Measured with Al alone, in other stacks: +40 mV for each 10¹⁴/cm² (Suarez-Segovia et al., IEEE Electron Device Letters), and +0.12 V for 0.56 nm of its oxide (Zheng et al., IEEE Transactions on Electron Devices, 2022). No measured shift was compared for Ge.", "limits": "There is no silicon channel, gate metal or fixed charge, and the layer was put at the interface by hand. The potentials have no explicit long-range electrostatics. PET-MAD's energies favour large dipoles more than r²SCAN's do, so it probably exaggerates differences between layers. The slab's free faces can set its gap. The melt's height is fixed by an assumed volume for each oxide, which the added thickness mostly repeats.", "note": "This is one small glass. Its step scatters from glass to glass by 0.6 to 1.2 V, depending on the layer, so only the mean of many is a prediction. A state's shares are as the DFT code divides it among the atoms, and another division would give other shares.", "zero_of_the_shifts": "The blank only adds HfO₂ to HfO₂, which should shift nothing, yet its vacuum step lies 0.26 ± 0.05 V from that of the stack with no layer, for an unknown cause. So the zero of these shifts is unsure by about that much, and those from the blank were mostly more negative than the measured ones.", "threshold_shift_of_all_cells_V": {"mean": 0.237, "standard_error": 0.084, "cells": 124, "mean_from_the_stack_with_no_layer": 0.502}, "r2SCAN": {"vacuum_step_hafnia_less_silica_eV": -1.832, "slab_gap_eV": 4.362, "highest_filled_state_shares": {"Si": 0.01, "O": 0.95, "Hf": 0.04, "Al": 0.0, "Ge": 0.0}, "lowest_empty_state_shares": {"Si": 0.0, "O": 0.49, "Hf": 0.29, "Al": 0.01, "Ge": 0.22}, "threshold_shift_V": 0.428, "largest_force_left_eV_per_angstrom": 0.069, "dopants": {"Al": {"effective_coordination_number": 3.88, "oxygen_bond_angstrom": 1.784, "share_of_its_oxygens_on_Si": 0.33, "share_of_its_oxygens_on_Hf": 0.67}, "Ge": {"effective_coordination_number": 3.98, "oxygen_bond_angstrom": 1.753, "share_of_its_oxygens_on_Si": 0.31, "share_of_its_oxygens_on_Hf": 0.69}}, "Si_O_Si_bridges": 43, "oxygens_on_one_Si": 10, "O_O_bonds": 0}, "structure_from_the_learned_potentials": {"cell_angstrom": [10.5, 10.5, 29.0], "elements": "Si O Si O O Si Si O Si O O O O Si O Si O O O O Si O Si O O Si Si Si O O O O Si O O Si O O O Si O O O Si O Si O O O O O O O Si Si O O O O O O O Si Si Si O Si O O Si O O O Hf O O O Hf Hf O Hf O O O O O O O O O O Hf O O O Hf O O O Hf O O O O O Hf O O O Hf O Hf O Hf Hf O Hf O O O O O Hf Hf O Hf Hf O O O Hf O Hf Hf O O Hf O O O Hf O Hf Hf Al O Ge O Ge O O O Al Ge O O O Al O O O Ge O O O Al", "tags": "0000110001101111111110100001111010101101010011010100110011100000000011001221112122121221222111111121221122212212212212111222111122122112212221111111111111111111111111", "positions_angstrom": [[4.75, 7.036, 8.803], [2.42, 5.132, 6.057], [0.911, 1.338, 6.322], [9.968, 1.146, 5.553], [5.061, 1.608, 11.837], [7.425, 5.768, 9.487], [4.015, 5.354, 6.434], [6.361, 6.863, 9.013], [9.177, 10.267, 5.986], [10.047, 7.203, 9.439], [5.406, 9.664, 13.892], [8.077, 5.046, 8.155], [2.646, 6.2, 12.121], [3.997, 0.792, 10.935], [6.839, 4.615, 10.438], [9.468, 7.417, 10.923], [3.427, 4.572, 10.256], [10.476, 6.813, 12.031], [4.428, 0.754, 9.388], [1.17, 9.131, 9.982], [2.015, 4.86, 9.497], [4.184, 5.686, 8.043], [3.984, 9.678, 13.206], [8.884, 2.545, 8.267], [4.571, 6.675, 5.646], [6.017, 2.934, 6.409], [1.333, 4.062, 6.65], [6.687, 1.67, 11.709], [3.174, 8.415, 13.839], [7.62, 5.613, 13.07], [3.074, 0.444, 13.72], [9.097, 10.41, 7.626], [1.802, 4.106, 14.558], [2.568, 8.235, 5.665], [2.568, 1.552, 11.138], [8.727, 3.839, 7.294], [9.383, 8.991, 11.286], [6.893, 1.349, 10.068], [7.56, 3.459, 6.205], [1.114, 5.675, 12.1], [10.188, 4.301, 6.657], [7.44, 0.582, 12.614], [1.618, 2.688, 5.816], [0.97, 7.788, 9.018], [1.943, 6.486, 9.109], [0.076, 10.029, 10.904], [4.386, 8.223, 7.742], [0.601, 0.179, 12.316], [6.209, 0.022, 7.661], [9.904, 0.725, 10.038], [0.701, 8.116, 7.483], [10.209, 9.089, 5.465], [0.932, 4.719, 10.752], [3.949, 5.749, 11.273], [6.171, 10.5, 6.031], [0.667, 1.459, 7.921], [8.109, 6.643, 10.695], [3.271, 2.498, 18.163], [4.275, 7.06, 10.344], [5.818, 1.536, 5.57], [7.659, 10.104, 5.455], [1.819, 3.884, 8.172], [4.148, 8.184, 6.12], [5.887, 1.155, 8.771], [1.2, 8.951, 6.179], [4.926, 4.071, 6.017], [9.696, 1.158, 8.511], [5.078, 9.391, 5.53], [0.919, 5.082, 13.585], [6.71, 4.704, 12.087], [1.77, 10.483, 6.191], [5.759, 2.565, 7.98], [0.691, 1.957, 17.733], [4.116, 2.28, 23.12], [0.116, 9.284, 21.532], [1.254, 0.59, 19.86], [1.387, 9.189, 18.092], [2.287, 0.607, 17.969], [6.782, 7.53, 22.017], [0.7, 3.95, 15.792], [4.119, 5.779, 23.119], [2.973, 0.531, 23.542], [9.081, 7.632, 19.494], [5.415, 7.528, 23.49], [6.659, 9.588, 17.917], [0.118, 5.782, 21.532], [5.366, 9.282, 21.534], [6.53, 3.959, 19.818], [0.163, 4.03, 23.487], [7.892, 2.28, 21.728], [7.894, 5.78, 21.727], [9.581, 9.572, 15.469], [6.52, 7.52, 19.865], [8.107, 8.638, 14.228], [3.203, 4.705, 15.108], [10.307, 9.235, 19.423], [8.146, 5.707, 18.304], [3.28, 5.501, 18.068], [8.222, 4.03, 23.54], [5.29, 5.791, 19.259], [5.364, 2.281, 21.533], [2.974, 7.531, 23.541], [8.923, 3.857, 16.458], [1.078, 7.359, 19.917], [0.113, 2.279, 21.529], [9.368, 2.279, 23.116], [2.972, 4.031, 23.545], [3.976, 0.282, 19.083], [5.414, 4.029, 23.489], [9.371, 9.279, 23.12], [6.3, 0.573, 19.996], [9.367, 5.779, 23.117], [0.166, 0.531, 23.489], [4.636, 5.894, 16.105], [1.531, 4.03, 22.016], [2.644, 9.281, 21.73], [2.243, 7.336, 18.273], [5.367, 5.78, 21.532], [8.627, 1.766, 17.707], [9.215, 3.786, 19.381], [1.253, 4.134, 19.769], [8.225, 0.532, 23.544], [4.118, 9.28, 23.119], [6.781, 0.53, 22.018], [8.811, 6.584, 15.769], [5.306, 9.268, 19.461], [7.715, 7.632, 17.898], [7.029, 3.126, 12.369], [2.642, 2.281, 21.731], [2.645, 5.779, 21.73], [5.058, 2.138, 19.447], [5.414, 0.532, 23.491], [1.531, 0.53, 22.015], [9.97, 5.735, 19.471], [9.172, 9.101, 17.366], [7.893, 9.281, 21.736], [1.533, 7.53, 22.016], [2.92, 10.27, 16.297], [8.224, 7.527, 23.543], [0.165, 7.532, 23.488], [6.78, 4.03, 22.016], [0.412, 6.014, 17.689], [10.11, 1.95, 19.477], [7.548, 3.74, 17.989], [9.951, 5.315, 16.286], [0.774, 8.635, 15.233], [1.912, 1.289, 12.752], [3.954, 9.779, 11.576], [2.49, 8.826, 15.391], [6.167, 1.992, 17.712], [5.14, 5.226, 12.227], [3.12, 7.461, 16.379], [10.1, 2.426, 16.355], [7.282, 0.642, 17.289], [1.754, 2.709, 13.721], [5.996, 6.566, 14.983], [5.723, 7.067, 17.614], [7.644, 6.796, 14.387], [7.519, 0.27, 15.596], [3.873, 7.722, 19.375], [9.15, 0.282, 19.733], [2.738, 4.01, 18.87], [4.101, 4.053, 19.963], [10.15, 0.943, 15.423], [5.704, 4.627, 17.442], [7.04, 10.086, 13.971]]}, "structure_after_r2SCAN": {"cell_angstrom": [10.5, 10.5, 29.0], "elements": "Si O Si O O Si Si O Si O O O O Si O Si O O O O Si O Si O O Si Si Si O O O O Si O O Si O O O Si O O O Si O Si O O O O O O O Si Si O O O O O O O Si Si Si O Si O O Si O O O Hf O O O Hf Hf O Hf O O O O O O O O O O Hf O O O Hf O O O Hf O O O O O Hf O O O Hf O Hf O Hf Hf O Hf O O O O O Hf Hf O Hf Hf O O O Hf O Hf Hf O O Hf O O O Hf O Hf Hf Al O Ge O Ge O O O Al Ge O O O Al O O O Ge O O O Al", "tags": "0000110001101111111110100001111010101101010011010100110011100000000011001221112122121221222111111121221122212212212212111222111122122112212221111111111111111111111111", "positions_angstrom": [[4.75, 7.036, 8.803], [2.42, 5.132, 6.057], [0.911, 1.338, 6.322], [9.968, 1.146, 5.553], [4.866, 1.372, 11.77], [7.355, 5.678, 9.472], [4.015, 5.354, 6.434], [6.361, 6.863, 9.013], [9.177, 10.267, 5.986], [10.037, 7.139, 9.365], [4.909, 9.024, 13.609], [8.077, 5.046, 8.155], [2.568, 5.962, 12.149], [3.79, 0.66, 10.797], [6.698, 4.481, 10.334], [9.423, 7.312, 10.833], [3.344, 4.474, 10.192], [10.5, 6.839, 11.942], [4.378, 0.735, 9.304], [1.077, 9.124, 9.955], [1.954, 4.858, 9.462], [4.184, 5.686, 8.043], [3.501, 9.398, 13.002], [8.884, 2.545, 8.267], [4.571, 6.675, 5.646], [6.017, 2.934, 6.409], [1.333, 4.062, 6.65], [6.486, 1.381, 11.694], [2.444, 8.259, 13.502], [7.428, 5.258, 12.986], [2.921, 0.32, 13.58], [9.097, 10.41, 7.626], [1.189, 3.722, 14.363], [2.568, 8.235, 5.665], [2.379, 1.458, 11.015], [8.727, 3.839, 7.294], [9.184, 8.887, 11.12], [6.846, 1.2, 10.082], [7.56, 3.459, 6.205], [0.995, 5.575, 12.026], [10.188, 4.301, 6.657], [7.075, 0.207, 12.608], [1.618, 2.688, 5.816], [0.97, 7.788, 9.018], [1.956, 6.498, 9.137], [-0.097, 9.92, 10.832], [4.386, 8.223, 7.742], [0.44, -0.085, 12.269], [6.209, 0.022, 7.661], [9.828, 0.709, 10.042], [0.701, 8.116, 7.483], [10.209, 9.089, 5.465], [0.819, 4.686, 10.648], [3.866, 5.596, 11.239], [6.171, 10.5, 6.031], [0.667, 1.459, 7.921], [8.136, 6.408, 10.699], [2.45, 1.738, 17.898], [4.277, 6.933, 10.37], [5.818, 1.536, 5.57], [7.659, 10.104, 5.455], [1.819, 3.884, 8.172], [4.148, 8.184, 6.12], [5.887, 1.155, 8.771], [1.2, 8.951, 6.179], [4.926, 4.071, 6.017], [9.696, 1.158, 8.511], [5.078, 9.391, 5.53], [0.566, 4.872, 13.408], [6.538, 4.393, 11.966], [1.77, 10.483, 6.191], [5.759, 2.565, 7.98], [-0.119, 1.322, 17.472], [3.215, 1.448, 22.846], [-0.786, 8.452, 21.258], [0.383, -0.197, 19.567], [0.592, 8.444, 17.804], [1.45, -0.112, 17.716], [5.881, 6.698, 21.744], [-0.04, 3.48, 15.464], [3.217, 4.947, 22.845], [2.072, -0.301, 23.268], [8.233, 6.883, 19.204], [4.514, 6.696, 23.216], [5.882, 8.814, 17.644], [-0.783, 4.95, 21.258], [4.465, 8.451, 21.26], [5.676, 3.142, 19.543], [-0.738, 3.198, 23.213], [6.991, 1.448, 21.455], [6.993, 4.948, 21.453], [8.928, 9.0, 15.302], [5.653, 6.694, 19.65], [7.54, 8.122, 14.021], [2.609, 4.141, 14.969], [9.479, 8.487, 19.135], [7.342, 4.953, 18.043], [2.455, 4.754, 17.794], [7.321, 3.198, 23.266], [4.426, 5.021, 19.02], [4.462, 1.449, 21.259], [2.073, 6.699, 23.267], [8.217, 3.152, 16.251], [0.235, 6.574, 19.634], [-0.788, 1.447, 21.255], [8.466, 1.447, 22.843], [2.07, 3.199, 23.271], [3.137, -0.535, 18.77], [4.512, 3.197, 23.215], [8.469, 8.447, 22.846], [5.431, -0.255, 19.709], [8.466, 4.947, 22.843], [-0.735, -0.301, 23.215], [4.008, 5.348, 15.873], [0.63, 3.198, 21.742], [1.743, 8.449, 21.456], [1.402, 6.584, 17.97], [4.465, 4.948, 21.258], [7.743, 1.06, 17.623], [8.363, 3.05, 19.19], [0.417, 3.345, 19.493], [7.323, -0.3, 23.27], [3.217, 8.448, 22.845], [5.88, -0.302, 21.745], [8.025, 6.04, 15.729], [4.466, 8.41, 19.151], [6.972, 6.885, 17.57], [6.88, 2.837, 12.282], [1.74, 1.449, 21.457], [1.744, 4.947, 21.456], [4.2, 1.321, 19.168], [4.513, -0.3, 23.217], [0.629, -0.302, 21.741], [9.13, 4.985, 19.226], [8.427, 8.444, 17.158], [6.992, 8.449, 21.462], [0.631, 6.698, 21.742], [2.072, 9.695, 15.992], [7.322, 6.696, 23.27], [-0.736, 6.7, 23.214], [5.879, 3.198, 21.742], [-0.384, 5.298, 17.459], [9.238, 1.2, 19.196], [6.737, 2.993, 17.767], [9.137, 4.676, 16.086], [0.048, 7.959, 14.975], [1.704, 1.068, 12.592], [3.568, 9.633, 11.376], [1.757, 8.234, 15.094], [5.296, 1.242, 17.439], [4.995, 4.931, 12.17], [2.394, 6.864, 16.078], [9.501, 1.883, 16.004], [6.472, -0.087, 17.128], [1.106, 2.366, 13.511], [5.41, 6.06, 14.8], [4.877, 6.457, 17.434], [7.045, 6.37, 14.239], [6.842, -0.35, 15.446], [2.999, 6.909, 19.139], [8.32, -0.496, 19.515], [1.905, 3.258, 18.588], [3.253, 3.269, 19.694], [9.478, 0.358, 15.177], [4.956, 3.988, 17.174], [6.488, 9.59, 13.783]]}, "run_times": ["melt and quench of 2 cells with the learned potential PET-MAD, 64 runs (166 atoms): 2,075 to 5,449 s each on 4 vCPUs (AMD EPYC, Intel Xeon).", "r²SCAN relaxation, 128 runs (166 atoms): 101 to 726 s each on 16 vCPUs (AMD EPYC, Intel Xeon).", "HSE06 single point, 4 runs (166 atoms): 355 to 490 s each on 16 vCPUs (AMD EPYC)."]}